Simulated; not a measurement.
{"formula": "Ti5GeSi2", "space_group": "I4/mcm", "property": "magnetic moments under pressure", "method": {"name": "r²SCAN, from cells of slightly less and more volume with the shape and atoms relaxed, at 0 K", "program": "dft", "known_error": "In our tests of r²SCAN on three strongly magnetic metals, the net moment's fall with pressure was within 12% of the measured one in two of them, but three times too small in YFe₂, and in 29 crystals whose d ln m/d ln V was 1 or more, another meta-GGA found no magnetic order in half, and typically differed by a factor of two in the rest."}, "caution": "The crystal's structure or ground state is in some doubt; see the notes after the results.", "values": {"log_moment_slope_with_log_volume": 3.15, "hydrostatic_bulk_modulus_GPa": 136}, "structure": {"cell": {"a": 6.574, "c": 11.528}, "sites": [["Ti", "4c", 0, 0, 0], ["Ti", "16l", 0.1658, 0.6658, 0.1494], ["Ge", "4a", 0, 0, 0.25], ["Si", "8h", 0.3702, 0.8702, 0]], "relaxed_in": "r²SCAN", "starting_structure": "a calculated one from the Alexandria database"}, "ground_state": {"method": "r²SCAN", "program": "dft", "energy_above_hull_meV_per_atom": 31, "magnetic_order": "antiferromagnetic"}, "notes_on_the_results": {"notes": ["With 2% less and more volume (steps of 0.02 in ln V), and the shape and atoms relaxed, in the same magnetic order, the pressure changes by +2.84 and −2.61 GPa, which is a bulk modulus of 136 GPa. Each 1% of volume changes a by 0.27% and c by 0.47%.", "The integral of the spin density's size, which is 0.35 μB per atom, changes by −6.13% when squeezed and by +6.48% when stretched, so d ln m/d ln V is 3.15.", "The remaining notes are on the crystal's structure and ground state.", "DFT often gives a metal weak moments that the real one lacks, so this one's may not be real."]}, "run_times": {"this_property": ["r²SCAN relaxation in a fixed cell, 5 runs (32 atoms, 192 k-points, spin-polarised): from 48 s (1 step) to 2.1 min (2 steps) on 16 vCPUs (AMD EPYC), summing to 6.8 min."]}}